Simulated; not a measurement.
{"formula": "Li4Cr2(HPO4)3(PO4)", "space_group": "P1", "property": "Bader charges", "method": {"name": "r²SCAN+U (U = 1 eV on Cr), with Bader's analysis of the density", "program": "our DFT code", "known_error": "In our tests on over 100 crystals, our DFT code's and VASP's mean charges of an element differed by 0.01 e in the median, and by about 0.3 e at most, in perchlorates, where our DFT code's match a calculation with all the electrons."}, "notes": ["Sites are numbered by element in the order of the structure's list, and are given only where an element's atoms differ by 0.05 e or more.", "A Bader charge is not an oxidation state: in a salt it's usually smaller, and in an alloy it also counts how the atoms share the space.", "Our own script averages the atoms' charges, and gives any maximum of the density on a bond between two like atoms of a non-metal or metalloid to those atoms.", "The remaining notes are on the crystal's structure and ground state.", "In our tests on oxides, the gap in r²SCAN with a U missed measured ones by 0.5 eV on average, and was about as often too wide as too narrow.", "r²SCAN+U can choose the wrong magnetic order, or give one to a crystal that really has none."], "caution": "The crystal's structure or ground state is in some doubt; see the notes after the results.", "values": {"mean_charges_e": {"Li": 0.91, "Cr": 1.8, "H": 0.66, "P": 3.88, "O": -1.55}, "charges_of_unlike_sites_e": {"Cr1": 1.6, "Cr2": 2.01, "O1": -1.56, "O2": -1.58, "O3": -1.53, "O4": -1.59, "O5": -1.48, "O6": -1.52, "O7": -1.53, "O8": -1.58, "O9": -1.54, "O10": -1.55, "O11": -1.58, "O12": -1.53, "O13": -1.48, "O14": -1.58, "O15": -1.59, "O16": -1.54}, "mean_basin_volumes_Å3": {"Li": 3.1, "Cr": 9.1, "H": 1.4, "P": 2.8, "O": 15.4}}, "structure": {"cell": {"a": 4.902, "b": 7.535, "c": 8.223, "alpha": 88.15, "beta": 87.83, "gamma": 74.47}, "sites": [["Li", "1a", 0, 0, 0], ["Li", "1a", 0.2248, 0.6721, 0.2588], ["Li", "1a", 0.5643, 0.5191, 0.7719], ["Li", "1a", 0.7198, 0.1577, 0.4908], ["Cr", "1a", 0.1178, 0.8314, 0.6336], ["Cr", "1a", 0.6192, 0.3361, 0.1326], ["H", "1a", 0.057, 0.3302, 0.5719], ["H", "1a", 0.2361, 0.3976, 0.7563], ["H", "1a", 0.5782, 0.855, 0.1431], ["P", "1a", 0.2441, 0.0751, 0.2838], ["P", "1a", 0.4953, 0.1014, 0.8037], ["P", "1a", 0.7372, 0.5675, 0.4592], ["P", "1a", 0.9984, 0.5968, 0.9851], ["O", "1a", 0.1264, 0.6123, 0.8115], ["O", "1a", 0.1252, 0.0298, 0.448], ["O", "1a", 0.2346, 0.4884, 0.0959], ["O", "1a", 0.2759, -0.0016, 0.838], ["O", "1a", 0.3594, 0.2885, 0.699], ["O", "1a", 0.3828, 0.8847, 0.1994], ["O", "1a", 0.4702, 0.18, 0.3008], ["O", "1a", 0.5059, 0.6711, 0.576], ["O", "1a", 0.6136, 0.5143, 0.306], ["O", "1a", 0.6137, 0.162, 0.9563], ["O", "1a", 0.7304, 0.0035, 0.6864], ["O", "1a", 0.7716, 0.4893, 0.9687], ["O", "1a", 0.852, 0.3756, 0.5608], ["O", "1a", 0.8745, 0.7855, 0.0581], ["O", "1a", 0.9727, 0.6575, 0.4302], ["O", "1a", 1.0067, 0.1755, 0.172]], "relaxed_in": "r²SCAN+U (U = 1 eV on Cr)", "starting_structure": "a calculated one from the Materials Project"}, "ground_state": {"method": "r²SCAN+U", "program": "our DFT code", "energy_above_hull_meV_per_atom": 43, "magnetic_order": "ferromagnetic", "kind_of_order_is_decided_in_this_method": false}, "notes_on_the_results": {"notes": ["The remaining notes are on the crystal's structure and ground state.", "Started from a learned potential's guess instead, DFT relaxes the crystal into another form, with space group P1 and 10.11 Å³ per atom, which is 6 meV per atom lower, and which the energy above the hull doesn't count.", "The magnetic order is undecided, since the lowest states are too close to rank with confidence."]}, "run_times": {"this_property": ["Our DFT code, r²SCAN+U single point with Bader charges (29 atoms, 160 k-points, spin-polarised): 3.1 min on 16 vCPUs (Intel Xeon)."]}}